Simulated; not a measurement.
{"formula": "Fe2Pd5Au5", "space_group": "C2/m", "property": "orbital make-up of the electronic states", "method": {"name": "r²SCAN, with Löwdin's projections of the states", "program": "our DFT code", "known_error": "In our tests on 61 crystals, our DFT code and VASP agreed within 0.05 eV on a centre and 1 point on a share nine times in ten, but another choice of orbitals often changes a share by 10 to 60% of itself, and typically moves a centre by 0.1 eV, or by 0.3 for an early metal's d and 0.7 for a metal's p."}, "notes": ["Our DFT code projects the states on free atoms' orbitals, made orthogonal by Löwdin's method, and our own script averages over energy, so counts and shares are approximate.", "A shell's centre is the mean energy of the middle 80% of its filled states, over all its element's atoms, and its marks are the means around their 10% and 90% points. Its count includes its share of the bonds, so a formally empty shell has one too.", "Energies are from the Fermi level, and states are counted down to −12 eV. A shell may have gaps between its marks, so its centre is a mean and needn't be a level. Weight in a distant band can pull a mark far out, and the centre too.", "Densities of states are of both spins, and are converged to about 5%, except beside narrow peaks and in dips. Those at the Fermi level are averaged over about 0.1 eV, so beside a steep edge they take in its tail.", "The rest of the states lies in shells that aren't named, such as most elements' outer s, or in no orbital, as between the atoms. Most metals' empty p shells aren't projected on, so their neighbours' counts and shares take in part of that weight.", "These states are calculated without spin–orbit coupling, which would split Au 5d.", "The remaining notes are on the crystal's structure and ground state.", "r²SCAN puts the magnetic metals Cr, Fe and Co too low in energy beside many of their compounds, so one that has been made can seem unstable, most of all where that element is among its competing phases.", "r²SCAN can give a metal moments that are too large, or that the real one lacks, and can choose the wrong order."], "values": {"filled_shells": {"Fe 3d": {"electrons_per_atom": 6.4, "centre_eV": -4.02, "lower_mark_eV": -5.9, "upper_mark_eV": -1.1}, "Pd 4d": {"electrons_per_atom": 9.4, "centre_eV": -2.58, "lower_mark_eV": -5.2, "upper_mark_eV": -1.0}, "Au 5d": {"electrons_per_atom": 9.7, "centre_eV": -4.59, "lower_mark_eV": -6.2, "upper_mark_eV": -2.0}}, "states_at_the_fermi_level_per_eV_per_atom": 0.52, "mean_states_per_eV_per_atom_in_ranges_from_the_fermi_level": {"−1.5 to 0 eV": 0.94, "−0.3 to 0 eV": 0.49, "0 to 0.3 eV": 0.63, "0 to 1.5 eV": 0.63}, "shares_at_the_fermi_level_percent": {"Fe 3d": 43, "Pd 4d": 24, "Au 5d": 9, "the rest": 24}, "states_at_the_fermi_level_per_eV_per_atom_of_its_element": {"Fe 3d": 1.33, "Pd 4d": 0.3, "Au 5d": 0.11}}, "structure": {"cell": {"a": 11.863, "b": 3.95, "c": 8.915, "beta": 116.04}, "sites": [["Fe", "4i", 0.0868, 0, 0.745], ["Pd", "2a", 0, 0, 0], ["Pd", "4i", 0.1631, 0, 0.4987], ["Pd", "4i", 0.2585, 0, 0.2531], ["Au", "2d", 0, 0.5, 0.5], ["Au", "4i", 0.3337, 0, 0.0001], ["Au", "4i", 0.4173, 0, 0.7475]], "relaxed_in": "r²SCAN", "starting_structure": "a calculated one from the Alexandria database"}, "ground_state": {"method": "r²SCAN", "program": "our DFT code", "energy_above_hull_meV_per_atom": 44, "magnetic_order": "antiferromagnetic"}, "notes_on_the_results": {"notes": ["Within 1.5 eV of the Fermi level the density of states, per eV and atom and averaged over about 0.1 eV, is highest (1.62) at the lower end of that range. Within 1.5 eV of the Fermi level it is lowest (0.32) at +1.45 eV."]}, "run_times": {"this_property": ["Our DFT code, r²SCAN single point with density of states (24 atoms, 180 k-points, 952-point k-mesh for the density of states, spin-polarised): 2.5 min on 16 vCPUs (AMD EPYC)."]}}